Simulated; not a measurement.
{"material": "amorphous SiO₂/largely crystalline HfO₂ with an oxide layer of 50% Gd and 50% Zr", "family": "dipole layers between amorphous silica and largely crystalline hafnia", "design": {"dopant": "Gd", "codopant": "Zr", "share": 50}, "added_cations_1e14_per_cm2": {"Gd": 3.63, "Zr": 3.63}, "method": "Learned potentials made this structure. NEP89 quenched the two films, and PET-MAD relaxed them, and then, with every mass set to 25 u, melted the middle of the stack at 5000 K, held it at 3200 K for 4.5 ps, cooled it to 1400 K in 9 ps and then to 100 K, and relaxed it. r²SCAN in VASP at 420 eV (PAW, Γ point, dipole correction) then relaxed it for up to 12 steps, towards 0.12 eV/Å. Atoms tagged 0 stayed where the potentials put them, and those tagged 2 moved as one body. A threshold shift is the vacuum step of a blank, which is the same stack with a layer of HfO₂, less this stack's. The learned potential is poor for open 4f shells, so it melted Y in place of Gd, and only the DFT relaxation tells the two apart. There Gd is trivalent, with its 4f electrons held in the core, so their levels are left out of the gap. Our DFT code has no PAW file of Eu, Gd or Yb with 4f in the core, so VASP calculated these cells. The undoped ones are our DFT code's.", "check_against_measurements": "This method missed its check: for six elements, differences between mean shifts were 0.32 V off, where 0.25 was allowed and predicting no change gives 0.44. That supports a large change's direction, and not its size. The other quantities are unchecked. Measured with Gd alone, in other stacks: about −0.35 V from a cap of unknown dose, though +0.11 V without the gate's silicon overlayer (Caraveo-Frescas et al., Applied Physics Letters, 2012). No measured shift was compared for Zr.", "limits": "There is no silicon channel, gate metal or fixed charge, and the layer was put at the interface by hand. The potentials have no explicit long-range electrostatics. PET-MAD's energies favour large dipoles more than r²SCAN's do, so it probably exaggerates differences between layers. The slab's free faces can set its gap. The melt's height is fixed by an assumed volume for each oxide, which the added thickness mostly repeats.", "note": "This is one small glass. Its step scatters from glass to glass by 0.6 to 1.2 V, depending on the layer, so only the mean of many is a prediction. A state's shares are of its weight inside VASP's PAW spheres, and another division would give other shares.", "zero_of_the_shifts": "The blank only adds HfO₂ to HfO₂, which should shift nothing, yet its vacuum step lies 0.26 ± 0.05 V from that of the stack with no layer, for an unknown cause. So the zero of these shifts is unsure by about that much, and those from the blank were mostly more negative than the measured ones. This layer's mean shift is negative from the blank and positive from the stack with no layer, so the calculation doesn't show which way it moves a threshold.", "threshold_shift_of_all_cells_V": {"mean": -0.202, "standard_error": 0.063, "cells": 128, "mean_from_the_stack_with_no_layer": 0.063}, "r2SCAN": {"vacuum_step_hafnia_less_silica_eV": -0.838, "slab_gap_eV": 3.97, "highest_filled_state_shares": {"O": 0.94, "Si": 0.0, "Hf": 0.06, "Gd": 0.0, "Zr": 0.0}, "lowest_empty_state_shares": {"O": 0.23, "Si": 0.01, "Hf": 0.6, "Gd": 0.06, "Zr": 0.1}, "threshold_shift_V": -1.023, "largest_force_left_eV_per_angstrom": 0.287, "dopants": {"Gd": {"effective_coordination_number": 6.6, "oxygen_bond_angstrom": 2.36, "share_of_its_oxygens_on_Si": 0.36, "share_of_its_oxygens_on_Hf": 0.59}, "Zr": {"effective_coordination_number": 5.03, "oxygen_bond_angstrom": 2.062, "share_of_its_oxygens_on_Si": 0.17, "share_of_its_oxygens_on_Hf": 0.61}}, "Si_O_Si_bridges": 43, "oxygens_on_one_Si": 10, "O_O_bonds": 0}, "structure_from_the_learned_potentials": {"cell_angstrom": [10.5, 10.5, 29.0], "elements": "O O O O Si O Si O O O O O Si O O Si Si Si O Si Si O O O Si O Si O O Si O O O Si O O O O O Si Si O O Si O O O O O Si Si O O O O O O Si Si O Si O O O Si Si O O Si O O Si O Hf Hf O O O O O O O O O O O O Hf O O Hf Hf O O O Hf Hf O O Hf O Hf Hf O Hf Hf Hf Hf O O Hf O Hf O O O O O O O O O O Hf O O O O Hf Hf Hf Hf O O O O Hf O Hf O O Hf O O Gd O O O O O O O O Gd O O Gd Gd Zr O O O Zr Zr O Zr", "tags": "0100111100100001010001101111000100100000111011001000101111110001101011012121122222111221122212221112111211211122221211112111212221121222222121111111111111111111111111", "positions_angstrom": [[7.958, 3.794, 7.631], [6.177, 8.545, 10.029], [5.118, 6.359, 5.331], [9.864, 5.05, 6.08], [3.026, 9.325, 9.648], [0.825, 3.156, 9.892], [3.522, 4.123, 10.855], [6.607, 2.469, 11.894], [9.252, 0.925, 7.783], [0.346, 1.408, 5.65], [5.03, 4.517, 11.373], [6.62, 9.999, 7.645], [1.799, 3.466, 8.594], [5.679, 4.941, 7.42], [5.818, 0.955, 5.472], [9.927, 7.697, 14.408], [1.825, 1.175, 6.327], [5.968, 8.369, 11.631], [1.164, 7.209, 6.538], [4.845, 2.131, 6.023], [5.746, 4.946, 5.787], [6.628, 3.719, 9.672], [8.944, 2.595, 10.948], [1.703, 10.051, 6.333], [0.009, 2.968, 11.294], [5.566, 9.636, 12.522], [8.328, 6.583, 11.908], [7.518, 5.12, 11.965], [5.318, 7.782, 7.661], [0.31, 5.913, 7.112], [3.46, 8.271, 5.986], [3.186, 2.883, 11.836], [8.858, 8.914, 8.812], [5.643, 9.071, 8.594], [5.103, 7.007, 11.987], [2.117, 8.838, 8.411], [7.311, 4.863, 5.322], [4.976, 3.59, 5.271], [1.847, 2.175, 7.615], [2.095, 8.552, 6.813], [9.629, 7.608, 9.382], [0.345, 8.213, 10.302], [7.62, 0.596, 9.996], [9.296, 1.217, 6.153], [3.31, 8.113, 10.705], [3.269, 3.721, 9.289], [4.357, 10.012, 8.912], [9.771, 6.56, 8.137], [7.404, 7.872, 12.282], [6.4, 3.652, 8.104], [5.002, 7.804, 6.061], [8.697, 2.614, 5.577], [8.749, 6.699, 10.384], [8.28, 0.032, 5.604], [10.127, 0.223, 10.134], [8.152, 0.535, 12.663], [2.824, 5.582, 11.031], [8.898, 0.034, 9.095], [7.853, 1.474, 11.361], [0.831, 4.19, 15.153], [6.719, 10.214, 6.008], [3.318, 1.574, 5.749], [5.481, 2.404, 7.533], [0.909, 8.135, 15.012], [0.616, 9.726, 10.942], [8.514, 4.124, 6.135], [2.11, 10.301, 10.547], [6.064, 8.851, 5.383], [6.537, 4.002, 11.237], [9.548, 6.74, 13.014], [1.253, 4.799, 7.844], [3.441, 6.888, 11.787], [6.267, 2.431, 21.905], [6.457, 9.348, 19.675], [7.732, 2.429, 23.298], [9.717, 6.361, 15.377], [5.953, 4.559, 16.343], [1.014, 5.932, 21.909], [1.014, 9.436, 21.905], [1.017, 2.435, 21.915], [8.99, 9.445, 21.708], [3.778, 7.685, 23.664], [5.274, 9.493, 18.022], [10.369, 2.525, 17.479], [2.624, 1.885, 14.57], [6.584, 4.177, 23.727], [3.741, 9.446, 21.709], [9.972, 0.662, 13.632], [5.295, 4.277, 19.654], [3.776, 4.183, 23.675], [5.154, 7.68, 22.199], [7.736, 5.928, 23.297], [3.782, 6.259, 16.221], [1.339, 7.684, 23.717], [8.992, 2.432, 21.716], [5.148, 0.682, 22.197], [4.482, 4.562, 17.698], [8.188, 5.468, 18.083], [5.3, 0.906, 15.008], [10.398, 0.685, 22.2], [5.835, 0.732, 20.111], [4.047, 7.684, 17.692], [1.58, 9.54, 16.428], [6.589, 7.68, 23.723], [1.36, 5.935, 19.622], [4.502, 0.525, 16.849], [7.737, 9.433, 23.294], [9.392, 3.98, 18.681], [2.551, 0.849, 17.12], [8.184, 10.136, 18.751], [2.486, 5.932, 23.294], [6.264, 9.431, 21.909], [2.485, 2.433, 23.303], [9.024, 4.184, 23.671], [0.257, 4.267, 20.12], [1.332, 0.682, 23.726], [5.061, 3.572, 14.048], [6.335, 7.446, 15.076], [7.756, 4.093, 20.038], [8.009, 2.36, 18.176], [9.023, 0.681, 23.672], [7.811, 7.745, 19.806], [5.297, 7.689, 20.074], [6.826, 5.968, 19.666], [6.581, 0.682, 23.723], [9.042, 9.036, 14.38], [3.774, 0.685, 23.671], [1.336, 4.186, 23.729], [10.401, 7.684, 22.196], [6.456, 2.549, 19.472], [9.367, 8.431, 18.668], [10.4, 4.181, 22.203], [1.948, 7.914, 17.63], [8.991, 5.934, 21.712], [9.028, 7.686, 23.665], [3.744, 5.929, 21.711], [2.485, 9.436, 23.293], [3.741, 2.437, 21.717], [5.148, 4.178, 22.202], [7.794, 4.845, 14.763], [6.265, 5.928, 21.912], [9.146, 0.826, 17.254], [0.209, 7.519, 19.972], [3.616, 9.201, 16.209], [6.908, 9.571, 14.316], [5.794, 6.461, 17.927], [7.842, 0.676, 15.811], [0.372, 5.448, 17.961], [2.774, 3.789, 17.023], [0.296, 0.622, 15.549], [3.199, 5.982, 18.758], [8.488, 7.903, 17.046], [9.07, 2.589, 14.292], [1.487, 6.06, 16.194], [3.068, 6.742, 13.347], [0.358, 9.691, 12.519], [6.9, 2.823, 15.259], [4.902, 5.914, 14.29], [1.524, 2.516, 16.164], [0.06, 9.871, 17.804], [0.457, 1.81, 12.35], [5.216, 2.299, 17.773], [4.104, 2.033, 13.406], [9.69, 4.468, 14.01], [10.418, 4.341, 12.148], [7.516, 6.267, 16.28]]}, "structure_after_r2SCAN": {"cell_angstrom": [10.5, 10.5, 29.0], "elements": "O O O O Si O Si O O O O O Si O O Si Si Si O Si Si O O O Si O Si O O Si O O O Si O O O O O Si Si O O Si O O O O O Si Si O O O O O O Si Si O Si O O O Si Si O O Si O O Si O Hf Hf O O O O O O O O O O O O Hf O O Hf Hf O O O Hf Hf O O Hf O Hf Hf O Hf Hf Hf Hf O O Hf O Hf O O O O O O O O O O Hf O O O O Hf Hf Hf Hf O O O O Hf O Hf O O Hf O O Gd O O O O O O O O Gd O O Gd Gd Zr O O O Zr Zr O Zr", "tags": "0100111100100001010001101111000100100000111011001000101111110001101011012121122222111221122212221112111211211122221211112111212221121222222121111111111111111111111111", "positions_angstrom": [[7.958, 3.794, 7.631], [6.135, 8.553, 10.035], [5.118, 6.359, 5.331], [9.864, 5.05, 6.08], [3.008, 9.353, 9.64], [0.796, 3.109, 9.821], [3.52, 4.122, 10.864], [6.532, 2.466, 11.785], [9.252, 0.925, 7.783], [0.346, 1.408, 5.65], [5.017, 4.616, 11.379], [6.62, 9.999, 7.645], [1.799, 3.466, 8.594], [5.679, 4.941, 7.42], [5.818, 0.955, 5.472], [10.083, 7.838, 14.152], [1.825, 1.175, 6.327], [5.903, 8.46, 11.641], [1.164, 7.209, 6.538], [4.845, 2.131, 6.023], [5.746, 4.946, 5.787], [6.582, 3.779, 9.661], [8.868, 2.662, 10.85], [1.703, 10.051, 6.333], [-0.049, 2.981, 11.195], [5.52, 9.768, 12.475], [8.277, 6.651, 11.84], [7.459, 5.186, 11.948], [5.318, 7.782, 7.661], [0.31, 5.913, 7.112], [3.46, 8.271, 5.986], [3.316, 2.849, 11.842], [8.858, 8.914, 8.812], [5.643, 9.071, 8.594], [4.994, 7.122, 12.005], [2.117, 8.838, 8.411], [7.311, 4.863, 5.322], [4.976, 3.59, 5.271], [1.847, 2.175, 7.615], [2.095, 8.552, 6.813], [9.619, 7.61, 9.375], [0.32, 8.233, 10.298], [7.568, 0.618, 9.912], [9.296, 1.217, 6.153], [3.195, 8.15, 10.735], [3.263, 3.71, 9.299], [4.357, 10.012, 8.912], [9.771, 6.56, 8.137], [7.352, 7.932, 12.23], [6.4, 3.652, 8.104], [5.002, 7.804, 6.061], [8.697, 2.614, 5.577], [8.655, 6.72, 10.306], [8.28, 0.032, 5.604], [10.07, 0.239, 10.134], [8.143, 0.596, 12.549], [2.797, 5.578, 10.998], [8.868, 0.03, 9.074], [7.818, 1.506, 11.266], [1.106, 4.247, 14.792], [6.719, 10.214, 6.008], [3.318, 1.574, 5.749], [5.481, 2.404, 7.533], [1.065, 8.31, 14.741], [0.611, 9.772, 10.909], [8.514, 4.124, 6.135], [2.079, 10.373, 10.456], [6.064, 8.851, 5.383], [6.509, 4.047, 11.221], [9.591, 6.841, 12.812], [1.253, 4.799, 7.844], [3.34, 6.903, 11.786], [6.27, 2.745, 21.291], [6.536, 9.69, 19.119], [7.735, 2.742, 22.684], [9.906, 6.531, 15.153], [6.154, 4.765, 16.086], [1.017, 6.245, 21.294], [1.017, 9.749, 21.291], [1.02, 2.748, 21.301], [8.993, 9.758, 21.093], [3.781, 7.999, 23.05], [5.569, 9.775, 17.379], [10.707, 2.649, 17.219], [3.24, 1.662, 14.651], [6.587, 4.49, 23.113], [3.744, 9.759, 21.094], [9.912, 0.701, 13.584], [5.584, 4.468, 19.257], [3.779, 4.497, 23.06], [5.157, 7.993, 21.584], [7.74, 6.242, 22.682], [4.085, 6.369, 15.986], [1.342, 7.998, 23.103], [8.995, 2.746, 21.102], [5.151, 0.995, 21.583], [4.629, 4.788, 17.376], [8.7, 6.132, 17.821], [5.74, 0.956, 14.766], [10.401, 0.998, 21.586], [5.929, 1.042, 19.549], [4.318, 7.896, 17.455], [1.76, 9.663, 16.214], [6.592, 7.993, 23.109], [1.536, 6.318, 19.01], [4.51, 0.746, 16.386], [7.74, 9.747, 22.68], [9.733, 4.296, 18.052], [2.607, 0.904, 17.014], [8.321, 10.395, 18.297], [2.489, 6.245, 22.68], [6.267, 9.744, 21.294], [2.488, 2.746, 22.688], [9.027, 4.497, 23.057], [0.392, 4.613, 19.557], [1.335, 0.995, 23.112], [5.309, 3.499, 13.885], [6.4, 7.398, 14.73], [8.074, 4.294, 19.311], [8.192, 2.656, 17.427], [9.026, 0.994, 23.058], [7.763, 8.056, 19.408], [5.098, 8.23, 19.407], [7.185, 6.113, 19.291], [6.584, 0.995, 23.109], [9.184, 9.147, 14.116], [3.777, 0.998, 23.056], [1.339, 4.499, 23.115], [10.404, 7.998, 21.581], [6.692, 2.764, 18.892], [9.265, 8.494, 18.113], [10.403, 4.494, 21.589], [2.219, 8.006, 17.409], [8.994, 6.248, 21.097], [9.031, 7.999, 23.05], [3.747, 6.243, 21.097], [2.488, 9.75, 22.678], [3.744, 2.75, 21.102], [5.152, 4.491, 21.588], [8.009, 4.931, 14.604], [6.268, 6.241, 21.298], [9.453, 0.98, 16.917], [0.196, 7.76, 19.398], [3.739, 9.351, 15.862], [7.018, 9.554, 14.366], [6.082, 6.632, 17.656], [8.35, 0.731, 15.369], [0.724, 5.599, 17.366], [3.059, 3.874, 16.626], [0.574, 0.757, 15.312], [3.458, 6.108, 18.433], [8.236, 8.322, 16.454], [9.267, 2.719, 14.169], [1.887, 6.261, 15.551], [2.959, 6.614, 13.342], [0.444, 9.76, 12.485], [7.14, 2.867, 15.216], [5.103, 5.776, 14.03], [1.791, 2.598, 15.854], [0.119, 9.836, 17.419], [0.4, 1.846, 12.252], [5.448, 2.481, 17.284], [4.537, 1.883, 13.189], [9.862, 4.579, 13.829], [10.402, 4.427, 11.924], [7.614, 6.428, 15.989]]}, "run_times": ["melt and quench of 2 cells with the learned potential PET-MAD, 64 runs (166 atoms): 2,068 to 4,930 s each on 4 vCPUs (AMD EPYC, Intel Xeon).", "r²SCAN relaxation in VASP, 128 runs (166 atoms): 1,004 to 11,550 s each on 16 vCPUs (AMD EPYC, Intel Xeon).", "HSE06 single point in VASP, 4 runs (166 atoms): 1,607 to 2,056 s each on 16 vCPUs (AMD EPYC, Intel Xeon)."]}